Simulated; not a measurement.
{"formula": "C15H8F5NO3", "space_group": "P2_1", "property": "band gap", "method": {"name": "HSE06, without phonons or spin–orbit coupling, but for the values that name the coupling", "program": "dft", "known_error": "In our tests on crystals of molecules or rare-gas atoms, HSE06's gap was 2 to 4.6 eV narrower than our G₀W₀'s and 3.8 narrower than one measured band gap, though 0.3 above one edge of absorption."}, "notes": ["Coordinates of k are in the reciprocal axes of the conventional cell."], "structure": {"cell": {"a": 7.576, "b": 5.509, "c": 16.436, "beta": 104.61}, "sites": [["C", "2a", 0.1114, 0, 0.2583], ["C", "2a", 0.1233, 0.2248, 0.1271], ["C", "2a", 0.145, 0.9795, 0.3448], ["C", "2a", 0.1734, 0.1965, 0.2202], ["C", "2a", 0.2026, 0.8462, 0.6316], ["C", "2a", 0.2093, 0.1028, 0.0084], ["C", "2a", 0.2255, 0.889, 0.7167], ["C", "2a", 0.243, 0.1598, 0.3953], ["C", "2a", 0.2667, 0.6316, 0.6043], ["C", "2a", 0.274, 0.372, 0.2728], ["C", "2a", 0.3085, 0.3566, 0.3595], ["C", "2a", 0.3125, 0.7158, 0.7757], ["C", "2a", 0.3334, 0.7502, 0.8656], ["C", "2a", 0.3525, 0.4588, 0.6626], ["C", "2a", 0.3747, 0.4997, 0.748], ["H", "2a", -0.0119, 0.1507, 0.0999], ["H", "2a", 0.1267, 0.4149, 0.1093], ["H", "2a", 0.1345, 0.9801, 0.5863], ["H", "2a", 0.1749, 0.0543, 0.7382], ["H", "2a", 0.2494, 0.5998, 0.5377], ["H", "2a", 0.3824, 0.5984, 0.9078], ["H", "2a", 0.4016, 0.2916, 0.6417], ["H", "2a", 0.4401, 0.3648, 0.7938], ["O", "2a", 0.0987, 0.2363, 0.9656], ["O", "2a", 0.2507, 0.0866, 0.0921], ["O", "2a", 0.3153, 0.938, 0.9818], ["N", "2a", 0.2887, 0.9529, 0.8926], ["F", "2a", 0.0126, 0.828, 0.211], ["F", "2a", 0.0803, 0.792, 0.3798], ["F", "2a", 0.2732, 0.1453, 0.4784], ["F", "2a", 0.34, 0.5631, 0.2401], ["F", "2a", 0.404, 0.5278, 0.409]], "relaxed_in": "r²SCAN+rVV10", "starting_structure": "a measured one from the Crystallography Open Database"}, "values": {"band_gap_eV": 4.42, "gap_type": "indirect", "valence_top_at": "zone-boundary point k = (0, 0, 0.5)", "conduction_bottom_at": "zone-boundary point k = (0.5, 0.5, −0.5)", "least_direct_gap_eV": 4.46, "least_direct_gap_at": "zone-boundary point k = (0, 0.5, 0.5)", "band_gap_with_spin_orbit_eV": 4.42}, "ground_state": {"method": "r²SCAN+rVV10", "program": "dft", "energy_above_hull_meV_per_atom": 396, "band_gap_eV": 3.59, "magnetic_order": "none"}, "notes_on_the_results": {"notes": ["Spin–orbit coupling doesn't change the gap in r²SCAN on this structure, and so is taken not to change HSE06's.", "The remaining notes are on the crystal's structure and ground state.", "Its volume ends 7% smaller than in the measured structure from which it began. The calculation leaves out thermal and zero-point expansion."]}, "run_times": {"this_property": ["HSE06 single point with band energies (64 atoms, 8 k-points, bands at 4 k-points): 49 s on 16 vCPUs (Intel Xeon).", "r²SCAN single point, 2 runs (64 atoms): 8 s (12 k-points) and 51 s (72 k-points) on 16 vCPUs.", "r²SCAN single point with band energies, 3 runs (64 atoms, 12 k-points): from 15 s (bands at 10 k-points) to 44 s (bands at 58 k-points) on 16 vCPUs, summing to 85 s.", "r²SCAN+SOC single point with band energies (64 atoms, 12 k-points, with a search for the band edges over many further k-points): 3.5 min on 16 vCPUs (AMD EPYC).", "Together these used 1.8 vCPU-hours.", "Of these, the runs added for a study of the band edges with spin–orbit coupling (methods run: r²SCAN, r²SCAN+SOC) used 95 vCPU-minutes.", "A calculation may also rest on runs that weren't added for it."]}}